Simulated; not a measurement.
{"formula": "Na4InPu3S8", "space_group": "R-3m", "property": "band gap", "method": {"name": "HSE06, without phonons or spin–orbit coupling", "program": "dft", "known_error": "We have no test on such magnets, and in our tests on four magnetic dioxides of actinides HSE06 missed the measured gap by 0.3 eV on average."}, "notes": ["Whether the gap is direct is left open, since the calculated cell is nearly 4 copies of a smaller one, whose bands it folds together.", "HSE06 with spin–orbit coupling isn't set up here for magnets.", "Spin–orbit coupling, which is left out, splits a partly filled f shell, and may change this gap markedly.", "The remaining notes are on the crystal's structure and ground state.", "A partly filled 5f shell has several states in r²SCAN, and a calculation can end in one that is up to 0.1 eV per atom above the lowest, with another gap and another ranking of the magnetic orders.", "r²SCAN puts the filled 5f levels of plutonium too high and the empty ones too low, which can close a gap, and then makes its magnetic order unreliable.", "r²SCAN can give a metal moments that are too large, or that the real one lacks, and can choose the wrong order."], "caution": "The crystal's structure or ground state is in some doubt; see the notes after the results.", "structure": {"cell": {"a": 8.051, "c": 19.844}, "sites": [["Na", "3a", 0, 0, 0], ["Na", "9e", 0.5, 0, 0], ["In", "3b", 0, 0, 0.5], ["Pu", "9d", 0.5, 0, 0.5], ["S", "6c", 0, 0, 0.2441], ["S", "18h", 0.1609, 0.8391, 0.576]], "relaxed_in": "r²SCAN", "starting_structure": "a calculated one from the Alexandria database"}, "values": {"band_gap_eV": 1.1, "gap_type": null, "least_direct_gap_eV": null, "band_gap_with_spin_orbit_eV": null}, "ground_state": {"method": "r²SCAN", "program": "dft", "energy_above_hull_meV_per_atom": 21, "band_gap_eV": 0.0, "band_gap_with_spin_orbit_eV": 0.0, "magnetic_order": "ferromagnetic", "kind_of_order_is_decided_in_this_method": false}, "notes_on_the_results": {"notes": ["The structure was relaxed as a metal's, since r²SCAN leaves it no gap.", "The remaining notes are on the crystal's structure and ground state.", "The ground state's moments on plutonium are the spins alone, without the orbital moments that spin–orbit coupling brings. The real moments on plutonium, and their order, may be quite different, or they may vanish.", "The magnetic order is undecided, since the lowest states are too close to rank with confidence.", "The ground state's bands, in r²SCAN, touch or overlap only slightly, and that functional can close a real gap.", "Spin–orbit coupling takes the ground state's density of states at the Fermi level from 0.06 to 0.10 per eV per atom."]}, "run_times": {"this_property": ["HSE06 single point with band energies (16 atoms, 50 k-points, bands at 3 k-points, spin-polarised): 11 min on 16 vCPUs (Intel Xeon).", "HSE06 single point with band energies (16 atoms, 50 k-points, bands at 3 k-points, spin-polarised): 4.4 min on 32 vCPUs (Intel Xeon).", "PBEsol+U single point, 2 runs (16 atoms, 2×2×2 k-mesh, spin-polarised): 21 to 37 s each on 4 vCPUs (Intel Xeon).", "PBEsol+U search for the lowest filling of the orbitals (16 atoms, 2×2×2 k-mesh, spin-polarised, light settings): 2.1 min on 4 vCPUs (Intel Xeon).", "Together these used 5.4 vCPU-hours."]}}